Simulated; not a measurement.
{"formula": "MnSe", "space_group": "F-43m", "property": "phonon spectrum", "method": {"name": "harmonic phonons by finite displacements in r²SCAN", "program": "The DFT code for the forces and phonopy 4.13 for the interpolation, with our own scripts for the force constants and sums", "known_error": "In our tests of r²SCAN on magnetic insulators, mostly with a U, the highest optical frequency at Γ, without any longitudinal shift, was typically 1% from the measured one and at worst 35% (17 crystals), and the entropy, which lacks the spins' part, up to 22% too low (4)."}, "notes": ["The force constants are from frozen waves at 7 distinct wavevectors, on a superlattice that is at least 11 Å across.", "In its magnetic state the force constants repeat in a cell 2 times the primitive one, in which modes are counted.", "The LO–TO splitting is from Born charges and ε∞ found by perturbation theory with PBEsol+U, on the crystal as relaxed in PBEsol+U, with a U of 3.9 eV on Mn, so the longitudinal modes and the highest frequency are less sure than the rest.", "The modes are counted in a larger cell than the crystal's primitive one, and each wave holds several of the crystal's own. So Γ, the zone's boundary and a wave that doubles the cell are here the larger cell's, and no frequency counts as the crystal's value at one of those.", "The sums over the modes are given whether or not the crystal survives to each temperature, and leave out anharmonicity, thermal expansion and the spins' part.", "An instability between the calculated wavevectors could be missed, as could a weak one to a uniform strain.", "The Debye temperature is that of a Debye spectrum with the same mean frequency, and can lie far from the usual one, which rests on the sound waves.", "The dispersion's lines are in the reciprocal axes of the conventional cell, and run from Γ up to the wave that doubles the cell in which modes are counted, so each point also has the modes that are folded onto it. A point with * is interpolated, which is least sure for the lowest branches, and can make a real mode imaginary. At ζ = 0 the longitudinal modes have their shift for that direction. The moments make some equivalent directions unlike. Each line is only one of those, and its indices don't say which.", "Wavevectors q are in the reciprocal axes of the conventional cell.", "The remaining notes are on the crystal's structure and ground state.", "r²SCAN can choose the wrong magnetic order, or give one to a crystal that really has none."], "caution": "The crystal's structure or ground state is in some doubt; see the notes after the results.", "values": {"has_imaginary_modes": false, "highest_frequency_cm-1": 255, "dispersion_in_the_larger_cell_cm-1": {"(ζ, 0, 0)": {"ζ = 0": [0, 0, 0, 64, 64, 172, 207, 212, 214, 215, 218, 255], "ζ = 1/4*": [30, 30, 52, 70, 72, 168, 202, 212, 213, 216, 219, 250], "ζ = 1/2*": [50, 53, 75, 79, 103, 165, 196, 212, 213, 216, 219, 238], "ζ = 3/4*": [58, 64, 68, 72, 148, 169, 200, 212, 213, 216, 217, 220], "ζ = 1": [61, 61, 66, 66, 174, 174, 203, 203, 212, 212, 217, 217]}, "(ζ, ζ, 0)": {"ζ = 0": [0, 0, 0, 64, 64, 172, 207, 212, 214, 215, 218, 255], "ζ = 1/8*": [14, 26, 40, 65, 70, 170, 204, 213, 214, 215, 219, 252], "ζ = 1/4*": [27, 48, 64, 77, 78, 164, 201, 213, 214, 215, 221, 243], "ζ = 3/8*": [39, 59, 66, 79, 108, 153, 205, 214, 214, 215, 223, 232], "ζ = 1/2": [50, 50, 74, 74, 134, 134, 212, 212, 214, 214, 225, 225]}, "(ζ, ζ, ζ)": {"ζ = 0": [0, 0, 0, 64, 64, 172, 207, 212, 213, 216, 218, 255], "ζ = 1/8*": [20, 21, 54, 64, 70, 163, 209, 213, 213, 216, 219, 250], "ζ = 1/4*": [35, 37, 60, 72, 100, 150, 211, 213, 215, 216, 220, 238], "ζ = 3/8*": [44, 44, 52, 57, 136, 149, 213, 213, 215, 216, 220, 226], "ζ = 1/2": [46, 46, 47, 47, 151, 151, 213, 213, 214, 214, 220, 220]}}, "density_of_states": {"bin_width_cm-1": 20, "percent_of_modes": [0, 2, 14, 17, 1, 2, 3, 7, 2, 1, 36, 11, 1]}, "mean_frequency_cm-1": 151, "mean_frequency_by_element_cm-1": {"Mn": 160, "Se": 141}, "debye_temperature_of_the_mean_frequency_K": 289, "widest_gap_cm-1": 19, "branch_groups": [{"branches": 6, "range_cm-1": [0, 174], "kinetic_energy_percent": {"Se": 60, "Mn": 40}}, {"branches": 6, "range_cm-1": [193, 255], "kinetic_energy_percent": {"Mn": 60, "Se": 40}}], "zero_point_energy_meV_per_atom": 28.0, "vibrational_free_energy_meV_per_atom": {"50 K": 27, "100 K": 22, "200 K": -1, "298 K": -35, "600 K": -182, "1000 K": -436}, "vibrational_entropy_J_per_K_mol_atoms": {"50 K": 5.8, "100 K": 14.6, "200 K": 28.4, "298 K": 37.6, "600 K": 54.5, "1000 K": 67.2}, "isochoric_heat_capacity_J_per_K_mol_atoms": {"50 K": 8.9, "100 K": 16.7, "200 K": 22.2, "298 K": 23.7, "600 K": 24.6, "1000 K": 24.8}, "isochoric_specific_heat_at_298_K_J_per_g_K": 0.353, "mean_on_site_force_constant_N_per_m": {"Mn": 100, "Se": 116}, "rms_displacement_along_one_axis_at_298_K_Å": {"Mn": 0.131, "Se": 0.122}, "rms_displacement_along_one_axis_at_0_K_Å": {"Mn": 0.053, "Se": 0.047}}, "measured": ["Measured on MnSe (cubic, Fm-3m): Debye temperature 360 K.", "Measured on MnSe (Fm-3m): heat capacity 51 J/(mol K) (298 K).", "Measured on MnSe (Fm-3m): heat capacity 51 J/(mol K) (298.15 K, evaluated compilation).", "Measured on MnSe (Fm-3m): heat capacity 25.5 J/(K·mol of atoms) (298.15 K, evaluated compilation).", "Measured on MnSe (α): standard entropy 90.8 J/(mol K) (298.15 K, heat capacity extrapolated below 54 K, low-temperature calorimetry).", "Measured on MnSe (phase not stated): standard entropy 21.7 cal/(mol K) (298 K, extrapolated below 54 K, adiabatic calorimetry).", "Measured on MnSe (Fm-3m): standard entropy 90.8 J/(mol K) (298.15 K, evaluated compilation)."], "structure": {"cell": {"a": 5.841}, "sites": [["Mn", "4a", 0, 0, 0], ["Se", "4c", 0.25, 0.25, 0.25]], "relaxed_in": "r²SCAN", "starting_structure": "a measured one from the Crystallography Open Database"}, "ground_state": {"method": "r²SCAN", "program": "dft", "energy_above_hull_meV_per_atom": 0, "magnetic_order": "antiferromagnetic"}, "notes_on_the_results": {"notes": ["At Γ the optical modes are at 64 (×2), 172, 207, 212 (×2), 214 and 218 (×2) cm⁻¹. That is without the field of a longitudinal wave, with which the highest is 255 cm⁻¹.", "On the zone's boundary, where a wave doubles the cell, the lowest mode at each point is 46 cm⁻¹ at q = (1/2, 1/2, 1/2), 48 cm⁻¹ at q = (1/2, 0, 0), 50 cm⁻¹ at q = (1/2, 1/2, 0), 61 cm⁻¹ at q = (1, 0, 0) and 73 cm⁻¹ at q = (1, 1/2, 0). The softest has 57% of its kinetic energy on Se and 43% on Mn.", "The forces are those of its calculated antiferromagnetic order at 0 K.", "The remaining notes are on the crystal's structure and ground state.", "In its magnetic order, a distortion strains the crystal by up to 0.4%, which is averaged out in the structure that is given.", "Without a U, the gap in r²SCAN of a compound with moments on an open d shell can be several times too narrow."]}, "run_times": {"this_property": ["r²SCAN single point (8 atoms, 128 k-points, spin-polarised): 24 s on 4 vCPUs (AMD EPYC).", "r²SCAN single point, 22 runs (spin-polarised): from 18 s (8 atoms, 128 k-points) to 67 s (16 atoms, 64 k-points) on 16 vCPUs (AMD EPYC), summing to 16 min.", "PBEsol+U single point, 2 runs (8 atoms, spin-polarised): 8 s (75 k-points) and 14 s (200 k-points) on 4 vCPUs (AMD EPYC).", "PBEsol+U relaxation (8 atoms, 75 k-points, spin-polarised, 5 steps): 14 s on 4 vCPUs (AMD EPYC).", "PBEsol+U single point with band energies, 2 runs (8 atoms, 200 k-points, spin-polarised): 14 s (bands at 3 k-points) and 29 s (bands at 49 k-points) on 4 vCPUs (AMD EPYC).", "PBEsol+U DFPT permittivity and Born charges with their ground state (8 atoms, 75 k-points, 192-point k-mesh for the field's response in a reduced basis, spin-polarised): 2.4 min on 16 vCPUs (AMD EPYC).", "phonopy, phonon spectrum and thermal properties from given force constants (4 atoms): 2 s on 4 vCPUs (AMD EPYC).", "phonopy, phonon density of states from given force constants (4 atoms): 2 s on 4 vCPUs (AMD EPYC).", "phonopy, phonon dispersion from given force constants (4 atoms): 2 s on 4 vCPUs (AMD EPYC).", "Together these used 5.0 vCPU-hours."]}}